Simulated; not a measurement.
{"formula": "La2PdPt3Sb4", "space_group": "P-4m2", "property": "Bader charges", "method": {"name": "r²SCAN, with Bader's analysis of the density", "program": "our DFT code", "known_error": "In our tests on over 100 crystals, our DFT code's and VASP's mean charges of an element differed by 0.01 e in the median, and by about 0.3 e at most, in perchlorates, where our DFT code's match a calculation with all the electrons."}, "notes": ["Sites are numbered by element in the order of the structure's list, and are given only where an element's atoms differ by 0.05 e or more.", "A Bader charge is not an oxidation state: in a salt it's usually smaller, and in an alloy it also counts how the atoms share the space.", "Our own script averages the atoms' charges, and gives any maximum of the density on a bond between two like atoms of a non-metal or metalloid to those atoms.", "Electrons between the atoms, as in an electride, count as an atom's unless the density has a maximum there.", "The values leave out spin–orbit coupling."], "structure": {"cell": {"a": 4.697, "c": 10.434}, "sites": [["La", "2g", 0, 0.5, 0.239], ["Pd", "1a", 0, 0, 0], ["Pt", "1b", 0.5, 0.5, 0], ["Pt", "2g", 0, 0.5, 0.6228], ["Sb", "1c", 0.5, 0.5, 0.5], ["Sb", "1d", 0, 0, 0.5], ["Sb", "2g", 0, 0.5, 0.873]], "relaxed_in": "r²SCAN", "starting_structure": "a calculated one from the Alexandria database"}, "values": {"mean_charges_e": {"La": 1.65, "Pd": -0.61, "Pt": -1.18, "Sb": 0.21}, "charges_of_unlike_sites_e": {"Pt1": -1.07, "Pt2": -1.23, "Sb1": 0.31, "Sb2": 0.32, "Sb3": 0.11}, "mean_basin_volumes_Å3": {"La": 23.1, "Pd": 20.6, "Pt": 24.7, "Sb": 22.3}}, "ground_state": {"method": "r²SCAN", "program": "our DFT code", "energy_above_hull_meV_per_atom": 13, "magnetic_order": "none"}, "run_times": {"this_property": ["Our DFT code, r²SCAN single point with Bader charges (10 atoms, 384 k-points): 45 s on 4 vCPUs (AMD EPYC)."]}}